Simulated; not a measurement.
{"material": "P6/mmm YGa₂(10-11) on P-42₁c Pd₄S(100)", "family": "joints between two conductors", "design": {"substrate": "Pd4S", "film": "YGa2", "fit": 1}, "method": "One abrupt interface between two stoichiometric slabs in vacuum, at 0 K, with the film strained to the substrate. Indices are on the axes of each space group's standard setting. Each crystal was relaxed beforehand in r²SCAN+rVV10 in VASP. The learned potential PET-MAD ranked its faces and endings, and with D3 chose the arrangement, and but for magnetic metals and some other magnets set the film's thinning and inner displacements and each slab's far face, which DFT holds as they are. r²SCAN+rVV10 in our DFT code (PAW, 480 eV, dipole correction) relaxed up to 6 Å on each side of the interface, and the same atoms of each slab alone, for up to three pairs of endings. The values are those of the pair with the highest work of separation less the cost of its two cuts, which is the potential's less what the bare slabs gain in DFT.", "check_against_measurements": {"summary": "The works were compared with published values for 30 pairs. The 6 pairs of solid elements, whose values rest on estimated surface energies, were 0.27 J/m² off (root mean square), but the 24 of a metal on a carbide, nitride or boride, mostly measured as liquid drops and then raised by 28% (the median by which the solid metals' calculated surface energies exceed their liquids' measured surface tensions), were 1.3 J/m² too high on average, and their differences hardly beat predicting none (1.15 against 1.26 J/m²). The work functions of 41 faces, nearly all of elements, were 0.31 eV off, and 0.11 eV too low on average. Works between other compounds, and the distance, are unchecked. About a fifth of the library was added after this comparison: most of its magnets, ordered alloys and semimetals, every crystal of over 24 atoms, and those with Pr, Nd or a noble gas.", "properties": {"work of separation": {"bar": "missed, with an error in a change of 1.18 J/m², against a bar of 0.45 and 1.44 for predicting no change", "least_change_taken_as_resolved": "1.45 J/m²"}, "contact potential": {"bar": "missed, with an error in a change of 0.41 eV, against a bar of 0.30 and 0.82 for predicting no change", "least_change_taken_as_resolved": "0.45 eV"}}}, "warnings": ["Nothing tests how far the two crystals would react in time, or whether this interface could be grown. Other faces, endings or oxygen contents can give very different values."], "caution": "Some of these results are doubtful; see the notes after them.", "substrate": {"formula": "Pd4S", "space_group": "P-42_1c", "lattice_lengths_A": [5.136, 5.136, 5.599], "face": "(100)", "cells_in_the_ending": 1, "outer_planes_before_relaxing": "Pd, Pd₂ at 0.5 Å, Pd at 1.1 Å, S at 1.8 Å", "on_the_relaxed_bare_face": "each element's outermost atom lies at a depth of 0.0 Å for Pd and 1.3 Å for S", "bare_work_function_eV": 4.9}, "film": {"formula": "YGa2", "space_group": "P6/mmm", "lattice_lengths_A": [4.164, 4.164, 4.111], "face": "(10-11)", "cells_in_the_ending": 1, "outer_planes_before_relaxing": "Ga, Y at 0.5 Å, Ga at 0.9 Å, Ga at 2.7 Å", "on_the_relaxed_bare_face": "each element's outermost atom lies at a depth of 0.0 Å for Ga and 0.4 Å for Y", "note": "The lattice lengths are the unstrained crystal's, and the bare levels the strained film's.", "bare_work_function_eV": 4.18}, "fit": "4 cells of YGa₂(10-11) on 3 of Pd₄S(100), with [11-2-3] along [001], in 86.3 Å² and 135 atoms; the film is strained by −1.0% and −4.3% in the plane and +1.8% along its normal", "values": {"work_of_separation_J_per_m2": 3.52, "shortest_distance_across_A": 2.38, "contact_potential_eV": -0.72}, "standard_errors": {}, "definitions": {"work_of_separation_J_per_m2": "The energy to part the interface into two relaxed slabs, with the film still strained.", "shortest_distance_across_A": "The shortest distance between an atom of the substrate and one of the film.", "contact_potential_eV": "The film's work function less the substrate's, on the bare faces that join."}, "search": ["the learned potential PET-MAD, with D3's dispersion, relaxed 64 placings of 2 pairs of endings, and has a work of separation of 3.51 J/m² for this one", "Pd₄S ends, before relaxing and in one cell of its face, in Pd, Pd₂ at 0.5 Å, Pd at 1.1 Å, S at 1.8 Å", "YGa₂ ends, before relaxing and in one cell of its face, in Ga, Y at 0.5 Å, Ga at 0.9 Å, Ga at 2.7 Å"], "other_endings": ["in the same DFT with Pd₄S ending in S, Pd at 0.8 Å, Pd₂ at 1.3 Å, Pd at 1.8 Å, which ranks 0.89 J/m² behind: contact potential −1.22 eV and work of separation 2.62 J/m², with a bare work function of 5.40 eV for Pd₄S and Ga–Pd nearest across (its joined cell's furthest atom, of S, moved 1.90 Å; less sure, for a rearranged joined cell, the start of a reaction or of mixing and a slab that may have changed form)"], "bonding": "shortest distance across 2.38 Å (Ga–Pd, the film's atom first); contacts within 1.17 times their covalent radii and 0.7 Å of both atoms' shortest: Ga–Pd 23.2 per nm² at 2.38–2.87 Å, Y–Pd 13.9 per nm² at 2.69–3.19 Å", "structure": {"cell_A": [[0.0, 5.599, 0.0], [-15.407, 0.0, 0.0], [0.0, 0.0, 38.4]], "symbols": "S Pd Pd Pd Pd S Pd Pd Pd Pd S Pd Pd Pd Pd S Pd Pd Pd Pd S Pd Pd Pd Pd S Pd Pd Pd Pd S Pd Pd Pd Pd S Pd Pd Pd Pd S Pd Pd Pd Pd S Pd Pd Pd Pd S Pd Pd Pd Pd S Pd Pd Pd Pd S Pd Pd Pd Pd S Pd Pd Pd Pd S Pd Pd Pd Pd Ga Y Ga Ga Y Ga Ga Y Ga Ga Y Ga Ga Y Ga Ga Y Ga Ga Y Ga Ga Y Ga Ga Y Ga Ga Y Ga Ga Y Ga Ga Y Ga Ga Y Ga Ga Y Ga Ga Y Ga Ga Y Ga Ga Y Ga Ga Y Ga Ga Y Ga Ga Y Ga", "substrate_atoms": 75, "positions_from_the_learned_potential_A": [[-7.56, 3.04, 6.58], [-6.4, 4.87, 7.46], [-5.79, 2.09, 7.68], [-8.35, 1.23, 7.86], [-8.96, 4.01, 8.13], [-10.12, 0.28, 9.0], [-6.73, 3.66, 9.83], [-6.88, 0.85, 10.26], [-9.47, 2.11, 10.42], [-9.19, 4.85, 10.85], [-7.68, 2.81, 11.69], [-6.33, 4.72, 12.38], [-5.89, 1.92, 12.82], [-8.46, 0.88, 13.0], [-8.92, 3.72, 13.42], [-10.26, 0.03, 14.23], [-6.5, 3.67, 14.89], [-6.93, 0.83, 15.39], [-9.51, 1.84, 15.58], [-9.05, 4.63, 16.13], [-7.62, 2.75, 16.64], [-6.57, 4.65, 17.53], [-5.64, 1.73, 17.98], [-8.32, 1.14, 18.21], [-8.89, 4.1, 18.93], [-2.42, 3.04, 6.58], [-1.26, 4.87, 7.46], [-0.65, 2.09, 7.68], [-3.21, 1.23, 7.86], [-3.83, 4.01, 8.13], [-4.98, 0.28, 9.0], [-1.59, 3.66, 9.83], [-1.74, 0.85, 10.26], [-4.34, 2.11, 10.42], [-4.06, 4.85, 10.85], [-2.54, 2.81, 11.69], [-1.19, 4.72, 12.38], [-0.76, 1.92, 12.82], [-3.33, 0.88, 13.0], [-3.74, 3.72, 13.42], [-5.11, 5.6, 14.19], [-1.36, 3.78, 15.08], [-1.84, 0.92, 15.39], [-4.38, 1.9, 15.54], [-4.03, 4.65, 16.06], [-2.6, 2.85, 16.76], [-0.42, 5.6, 17.79], [-0.66, 2.68, 18.49], [-3.04, 0.85, 17.96], [-4.3, 3.97, 18.74], [-12.69, 3.04, 6.58], [-11.53, 4.87, 7.46], [-10.92, 2.09, 7.68], [-13.49, 1.23, 7.86], [-14.1, 4.01, 8.13], [-15.26, 0.28, 9.0], [-11.86, 3.66, 9.83], [-12.02, 0.85, 10.26], [-14.61, 2.11, 10.42], [-14.33, 4.85, 10.85], [-12.82, 2.81, 11.69], [-11.46, 4.72, 12.38], [-11.03, 1.92, 12.82], [-13.6, 0.88, 13.0], [-14.04, 3.66, 13.39], [-0.09, 0.06, 14.14], [-11.57, 3.8, 14.97], [-12.12, 0.98, 15.44], [-14.81, 1.91, 15.78], [-14.16, 4.78, 15.82], [-12.95, 2.9, 16.53], [-10.89, 0.23, 17.86], [-10.95, 3.02, 17.71], [-13.27, 1.53, 18.45], [-13.33, 4.48, 18.33], [-4.25, 5.14, 31.82], [-3.05, 2.59, 31.38], [-1.95, 5.42, 31.03], [-5.2, 2.73, 29.18], [-4.09, 5.58, 28.64], [-2.99, 2.77, 28.2], [-2.41, 4.25, 26.41], [-5.16, 2.85, 25.95], [-4.06, 0.06, 25.48], [-3.44, 1.65, 23.84], [-2.38, 4.38, 23.31], [-5.12, 2.9, 22.72], [-4.28, 4.56, 21.15], [-6.98, 2.88, 20.42], [-2.06, 4.59, 19.38], [-0.4, 3.74, 31.82], [-14.6, 1.19, 31.38], [-13.51, 4.02, 31.03], [-1.35, 1.33, 29.18], [-0.23, 4.18, 28.64], [-14.55, 1.37, 28.2], [-13.96, 2.85, 26.41], [-1.31, 1.45, 25.95], [-0.21, 4.26, 25.48], [-15.0, 0.24, 23.77], [-13.96, 2.98, 23.22], [-1.32, 1.53, 22.72], [-0.83, 3.27, 21.13], [-3.41, 1.69, 20.5], [-14.04, 3.18, 20.18], [-11.96, 2.34, 31.82], [-10.75, 5.39, 31.38], [-9.66, 2.62, 31.03], [-12.9, 5.53, 29.18], [-11.79, 2.78, 28.64], [-10.7, 5.57, 28.2], [-10.11, 1.45, 26.41], [-12.87, 0.05, 25.95], [-11.77, 2.86, 25.48], [-11.14, 4.33, 23.69], [-10.04, 1.49, 23.1], [-12.83, 0.16, 22.74], [-12.26, 1.74, 20.97], [-15.04, 0.35, 20.48], [-10.05, 1.88, 19.82], [-8.11, 0.94, 31.82], [-6.9, 3.99, 31.38], [-5.81, 1.22, 31.03], [-9.05, 4.13, 29.18], [-7.94, 1.38, 28.64], [-6.85, 4.17, 28.2], [-6.26, 0.05, 26.41], [-9.01, 4.25, 25.95], [-7.92, 1.46, 25.48], [-7.32, 2.99, 23.71], [-6.23, 0.14, 23.11], [-8.99, 4.26, 22.55], [-8.34, 0.22, 20.78], [-11.31, 4.55, 20.4], [-6.0, 0.11, 19.76]], "relaxed_positions_A": [[-7.56, 3.04, 6.58], [-6.4, 4.87, 7.46], [-5.79, 2.09, 7.68], [-8.35, 1.23, 7.86], [-8.96, 4.01, 8.13], [-10.12, 0.28, 9.0], [-6.73, 3.66, 9.83], [-6.88, 0.85, 10.26], [-9.47, 2.11, 10.42], [-9.19, 4.85, 10.85], [-7.68, 2.81, 11.69], [-6.33, 4.72, 12.38], [-5.89, 1.92, 12.82], [-8.46, 0.88, 13.0], [-8.92, 3.71, 13.42], [-10.27, 0.06, 14.23], [-6.49, 3.68, 14.89], [-6.95, 0.89, 15.38], [-9.52, 1.89, 15.59], [-9.05, 4.67, 16.07], [-7.65, 2.79, 16.67], [-6.52, 4.67, 17.48], [-5.59, 1.74, 17.95], [-8.25, 1.14, 18.24], [-8.83, 4.11, 18.89], [-2.42, 3.04, 6.58], [-1.26, 4.87, 7.46], [-0.65, 2.09, 7.68], [-3.21, 1.23, 7.86], [-3.83, 4.01, 8.13], [-4.98, 0.28, 9.0], [-1.59, 3.66, 9.83], [-1.74, 0.85, 10.26], [-4.34, 2.11, 10.42], [-4.06, 4.85, 10.85], [-2.54, 2.81, 11.69], [-1.19, 4.72, 12.38], [-0.76, 1.92, 12.82], [-3.33, 0.88, 13.0], [-3.74, 3.72, 13.42], [-5.13, 5.6, 14.18], [-1.37, 3.73, 15.06], [-1.84, 0.9, 15.39], [-4.38, 1.9, 15.51], [-4.03, 4.66, 16.05], [-2.64, 2.85, 16.76], [-0.4, 5.58, 17.81], [-0.71, 2.62, 18.56], [-3.01, 0.82, 17.97], [-4.27, 3.95, 18.72], [-12.69, 3.04, 6.58], [-11.53, 4.87, 7.46], [-10.92, 2.09, 7.68], [-13.49, 1.23, 7.86], [-14.1, 4.01, 8.13], [-15.26, 0.28, 9.0], [-11.86, 3.66, 9.83], [-12.02, 0.85, 10.26], [-14.61, 2.11, 10.42], [-14.33, 4.85, 10.85], [-12.82, 2.81, 11.69], [-11.46, 4.72, 12.38], [-11.03, 1.92, 12.82], [-13.6, 0.88, 13.0], [-14.06, 3.66, 13.38], [-0.08, 0.04, 14.16], [-11.58, 3.8, 14.95], [-12.15, 0.98, 15.44], [-14.8, 1.9, 15.82], [-14.18, 4.76, 15.84], [-12.94, 2.91, 16.55], [-10.84, 0.28, 17.85], [-10.96, 3.06, 17.74], [-13.23, 1.54, 18.5], [-13.31, 4.5, 18.33], [-4.23, 5.18, 31.85], [-3.03, 2.63, 31.42], [-1.93, 5.46, 31.07], [-5.18, 2.77, 29.21], [-4.07, 5.62, 28.68], [-2.97, 2.81, 28.24], [-2.39, 4.28, 26.45], [-5.14, 2.89, 25.98], [-4.04, 0.1, 25.52], [-3.45, 1.62, 23.8], [-2.36, 4.39, 23.33], [-5.11, 2.94, 22.74], [-4.28, 4.56, 21.13], [-6.98, 2.88, 20.4], [-2.04, 4.6, 19.42], [-0.38, 3.78, 31.85], [-14.58, 1.23, 31.42], [-13.49, 4.06, 31.07], [-1.33, 1.37, 29.21], [-0.21, 4.22, 28.68], [-14.53, 1.41, 28.24], [-13.94, 2.88, 26.45], [-1.29, 1.49, 25.98], [-0.19, 4.3, 25.52], [-14.99, 0.23, 23.77], [-13.94, 2.99, 23.25], [-1.29, 1.56, 22.77], [-0.81, 3.24, 21.13], [-3.39, 1.7, 20.5], [-14.01, 3.2, 20.19], [-11.94, 2.38, 31.85], [-10.73, 5.43, 31.42], [-9.64, 2.66, 31.07], [-12.88, 5.57, 29.21], [-11.77, 2.82, 28.68], [-10.68, 5.61, 28.24], [-10.09, 1.49, 26.45], [-12.84, 0.09, 25.98], [-11.75, 2.9, 25.52], [-11.14, 4.35, 23.7], [-10.06, 1.52, 23.14], [-12.82, 0.18, 22.76], [-12.23, 1.72, 20.97], [-15.02, 0.35, 20.5], [-10.03, 1.89, 19.79], [-8.09, 0.98, 31.85], [-6.88, 4.03, 31.42], [-5.79, 1.26, 31.07], [-9.03, 4.17, 29.21], [-7.92, 1.42, 28.68], [-6.82, 4.21, 28.24], [-6.24, 0.09, 26.45], [-8.99, 4.29, 25.98], [-7.89, 1.5, 25.52], [-7.32, 2.96, 23.7], [-6.21, 0.15, 23.15], [-8.97, 4.32, 22.64], [-8.35, 0.2, 20.8], [-11.27, 4.55, 20.4], [-6.0, 0.12, 19.7]], "largest_force_eV_per_A": 0.018}, "notes_on_the_results": {"warnings": ["The joined cell has rearranged, moving an atom of Pd in Pd₄S by 1.4 Å, and another search could end elsewhere."]}, "run_times": ["structure search with the learned potential PET-MAD and D3 (135 atoms): 351 s on 16 vCPUs (AMD EPYC).", "r²SCAN+rVV10 relaxation of a slab in our DFT code, 5 runs (60 to 135 atoms): 128 to 1,122 s each on 16 vCPUs (Intel Xeon).", "r²SCAN+rVV10 single point of a slab in our DFT code, 5 runs (60 to 135 atoms): 45 to 544 s each on 16 vCPUs (AMD EPYC, Intel Xeon)."]}